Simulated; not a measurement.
{"formula": "CsCdNpS3", "space_group": "Cmcm", "property": "effective masses", "method": {"name": "r²SCAN+rVV10 without spin–orbit coupling or phonons, as the bare bands' conductivity masses, averaged over each edge's carriers at 300 K", "program": "The DFT code and BoltzTraP2 26.3.1", "known_error": "We have no test on magnets or on f bands, whose masses depend strongly on the functional."}, "notes": ["A carrier's mass is the harmonic mean over directions.", "The distance to the next band is the least at one k-point, among the states within 0.1 eV of the edge.", "The moments are held in their order, which a real crystal may have lost at 300 K. Another order, even of nearly the same energy, can halve or double a heavy mass.", "Values are capped at 50 mₑ. A heavier mass is only rough, and the interpolation's noise can make it far too light.", "In reality an actinide's 5f bands are much changed by spin–orbit coupling and by correlation, which are left out, so the figures for any edge that is made of them are only a rough guide.", "The remaining notes are on the crystal's structure and ground state.", "A partly filled 5f shell has several states in r²SCAN, and a calculation can end in one that is up to 0.1 eV per atom above the lowest, with another gap and another ranking of the magnetic orders.", "The ground state's moments on neptunium are the spins alone, without the orbital moments that spin–orbit coupling brings. The real moments on neptunium, and their order, may be quite different, or they may vanish.", "r²SCAN puts the filled 5f levels of neptunium too high and the empty ones too low, so the real gap may be much wider than r²SCAN's.", "With spin–orbit coupling a gap in r²SCAN+rVV10 is usually too narrow, so it needn't be nearer the real one than the gap without.", "r²SCAN+rVV10 can choose the wrong magnetic order, or give one to a crystal that really has none."], "caution": "Some of these results are doubtful; see the notes after them.", "values": {"electron_mass_mₑ": 1.2, "electron_masses_by_direction_mₑ": {"along a": 1.0, "along c": 1.0, "along b": 1.8}, "electron_density_of_states_mass_mₑ": 0.85, "effective_density_of_conduction_states_at_300_K_per_cm3": 2e+19, "distance_to_the_next_conduction_band_of_its_spin_eV": 0.02, "hole_mass_mₑ": 1.6, "hole_masses_by_direction_mₑ": {"along c": 0.54, "along b": "over 50", "along a": "over 50"}, "hole_density_of_states_mass_mₑ": 6.0, "effective_density_of_valence_states_at_300_K_per_cm3": 3.7e+20, "distance_to_the_next_valence_band_of_its_spin_eV": 0.1}, "structure": {"cell": {"a": 4.224, "b": 15.237, "c": 10.952}, "sites": [["Cs", "4c", 0, 0.2612, 0.25], ["Cd", "4c", 0, 0.5433, 0.25], ["Np", "4a", 0, 0, 0], ["S", "4c", 0, 0.9444, 0.25], ["S", "8f", 0, 0.3802, 0.5499]], "relaxed_in": "r²SCAN+rVV10", "starting_structure": "a calculated one from the Open Quantum Materials Database"}, "ground_state": {"method": "r²SCAN+rVV10", "program": "dft", "energy_above_hull_meV_per_atom": 14, "magnetic_order": "antiferromagnetic"}, "notes_on_the_results": {"notes": ["Holes: 0.54 mₑ along c, 110 along b and 280 along a, with a harmonic mean of 1.62. Their density-of-states mass, with all bands and valleys, is 5.98 mₑ. At the edge's own wavevector, the next band of its spin lies 0.19 eV lower. Among the states within 0.1 eV of the edge, that vertical distance falls to about 0.10 eV.", "The gap of these bands, 1.29 eV, is well under HSE06's, 2.39, so their edges may be other states than the real ones, or have other shapes.", "The magnetic cell is twice as large as the crystal's primitive cell. That folds the bands, so the next band can be the same one, brought from another wavevector."]}, "run_times": {"this_property": ["r²SCAN+rVV10 single point with band energies, 6 runs (24 atoms, 60 k-points, spin-polarised): from 2.6 min (bands at 114 k-points) to 8.3 min (bands at 320 k-points) on 16 vCPUs (Intel Xeon), summing to 32 min.", "BoltzTraP2, band interpolation and Boltzmann transport (24 atoms, 30 bands, 583 irreducible k-points): 32 s on 4 vCPUs (AMD EPYC).", "Together these used 8.5 vCPU-hours."]}}